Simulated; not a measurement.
{"formula": "YSc5Ga3", "space_group": "P6_3/mcm", "property": "a calculation that gave no result", "of": {"calculation": "magnetocrystalline anisotropy", "settings": {"functional": "r2SCAN", "self-consistent": false}}, "method": {"name": "magnetocrystalline anisotropy, for the crystal as relaxed in r²SCAN", "program": "dft"}, "caution": "The crystal's structure or ground state is in some doubt; see the notes after the results.", "structure": {"cell": {"a": 8.398, "c": 6.261}, "sites": [["Y", "2b", 0, 0, 0], ["Sc", "4d", "1/3", "2/3", 0], ["Sc", "6g", 0.3401, 0, 0.25], ["Ga", "6g", 0.6668, 0, 0.25]], "relaxed_in": "r²SCAN", "starting_structure": "a calculated one from the Alexandria database"}, "ground_state": {"method": "r²SCAN", "program": "dft", "energy_above_hull_meV_per_atom": 44, "magnetic_order": "ferromagnetic"}, "notes_on_the_results": {"notes": ["The anisotropy is not settled, since the spins' response to spin–orbit coupling could not be solved.", "The remaining notes are on the crystal's structure and ground state.", "DFT often gives a metal weak moments that the real one lacks, so this one's may not be real."]}, "run_times": {"this_calculation": ["r²SCAN single point with force-theorem magnetic anisotropy, stopped by an error (18 atoms, 150 k-points, spin-polarised): 88 s on 16 vCPUs (Intel Xeon)."]}}